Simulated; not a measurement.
{"formula": "Tl3AtF2", "space_group": "P2_1/m", "property": "effective masses", "method": {"name": "r²SCAN+rVV10 without spin–orbit coupling or phonons, as the bare bands' conductivity masses, averaged over each edge's carriers at 300 K", "program": "The DFT code and BoltzTraP2 26.3.1", "known_error": "Without spin–orbit coupling, masses in compounds of Tl, Pb, Bi, Po or At can be far off, and in our tests on two lead chalcogenides were about four times the measured ones or more."}, "notes": ["A carrier's mass is the harmonic mean over directions.", "The distance to the next band is the least at one k-point, among the states within 0.1 eV of the edge.", "Spin–orbit coupling on its heavy atoms can change the masses markedly.", "Coordinates of k are in the reciprocal axes of the conventional cell.", "The remaining notes are on the crystal's structure and ground state.", "Nearly all the compounds of At from which the hull is built are copies of like elements' compounds, so a missing competing phase is likelier than usual.", "Spin–orbit coupling, left out unless a result names it, is strong in At. In our r²SCAN tests it raised four astatides' formation energies by 0.2 eV per At atom, lowered KAtF₄'s by as much, and narrowed the astatides' gaps by up to 0.9 eV.", "Without spin–orbit coupling, the gap in r²SCAN+rVV10 of a halide of Tl or Pb is typically about 10% too narrow.", "With spin–orbit coupling a gap in r²SCAN+rVV10 is usually too narrow, so it needn't be nearer the real one than the gap without."], "values": {"electron_mass_mₑ": 0.5, "electron_masses_by_direction_mₑ": {"at 3° from the normal to the ab plane": 0.29, "at 3° from a": 0.62, "along b": 1.1}, "electron_density_of_states_mass_mₑ": 1.6, "effective_density_of_conduction_states_at_300_K_per_cm3": 5e+19, "conduction_bottom_at": "zone-boundary point k = (0, 0, 0.5)", "distance_to_the_next_conduction_band_eV": 0.12, "hole_mass_mₑ": 0.58, "hole_masses_by_direction_mₑ": {"at 11° from the normal to the ab plane": 0.31, "at 11° from a": 0.97, "along b": 1.2}, "hole_density_of_states_mass_mₑ": 0.68, "effective_density_of_valence_states_at_300_K_per_cm3": 1.4e+19, "valence_top_at": "zone-boundary point k = (0.5, 0, −0.5)", "distance_to_the_next_valence_band_eV": 0.45}, "structure": {"cell": {"a": 7.253, "b": 6.287, "c": 7.385, "beta": 98.66}, "sites": [["Tl", "2e", 0.123, 0.25, 0.4499], ["Tl", "2e", 0.17, 0.25, 0.9354], ["Tl", "2e", 0.6273, 0.25, 0.7978], ["At", "2e", 0.625, 0.25, 0.3219], ["F", "4f", 0.0978, 0.5028, 0.1944]], "relaxed_in": "r²SCAN+rVV10", "starting_structure": "a guess, made by putting other elements into another crystal's structure, with its cell estimated from like compounds, by learned potentials and a fit to DFT's volumes"}, "ground_state": {"method": "r²SCAN+rVV10", "program": "dft", "energy_above_hull_meV_per_atom": 3, "magnetic_order": "none"}, "run_times": {"this_property": ["r²SCAN+rVV10 single point with band energies, 6 runs (12 atoms, 36 k-points): from 16 s (bands at 55 k-points) to 50 s (bands at 262 k-points) on 16 vCPUs, summing to 3.1 min.", "r²SCAN+rVV10 single point with band energies (12 atoms, 36 k-points, bands at 1 k-point): 28 s on 4 vCPUs (Intel Xeon).", "BoltzTraP2, band interpolation and Boltzmann transport (12 atoms, 4 bands, 823 irreducible k-points): 25 s on 4 vCPUs (Intel Xeon).", "Together these used 54 vCPU-minutes."]}}